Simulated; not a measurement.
{"formula": "BaWN3", "space_group": "C2", "property": "relaxed structure and formation energy", "method": {"name": "r²SCAN", "program": "our DFT code", "known_error": "On compounds other than oxides and halides in our tests, it missed measured formation enthalpies by 0.06 eV per atom and volumes by 1.6% on average. Its competing phases and elements may have used any of our builds. Put on one zero, their energies agreed within 0.13 meV per atom in nine of ten, but about one magnetic run in fifty ended in another state."}, "notes": ["A learned potential took the relaxation's first steps, and DFT finished it. No distortion of lower symmetry was looked for, except any that an order of spins or orbitals brings, so the crystal may be unstable against one.", "The values with spin–orbit coupling rest on a further run, with no atom moved. All the others leave it out. In our tests on six compounds, our DFT code and VASP differed by 0.01 eV per atom on average in the coupling's effect on the formation energy.", "The hull is built from a list of measured and predicted phases of these elements, in the same method. Most of those were relaxed by a learned potential and then loosely by DFT, which in a few left the potential's cell as it was.", "In our tests the cohesive energies of 22 transition metals missed by 0.4 eV per atom on average, and a compound carries its elements' errors in proportion.", "A label such as N1 counts that element's sites, in the structure's order.", "The formation energy is relative to bcc Ba, bcc W and N₂ molecules."], "values": {"formation_energy_eV_per_atom": -0.753, "energy_above_hull_meV_per_atom": 77, "cohesive_energy_eV_per_atom": 5.63, "band_gap_eV": 1.08, "gap_is_direct": false, "least_direct_gap_eV": 1.6, "density_g_per_cm3": 6.56, "volume_Å3_per_atom": 18.38, "magnetic_order": "none", "formation_energy_with_spin_orbit_eV_per_atom": -0.742, "band_gap_with_spin_orbit_eV": 1.09, "least_direct_gap_with_spin_orbit_eV": 1.6, "dimensions_of_bonding": 3, "is_polar": true, "nearest_neighbours_Å": {"N–N": 1.33, "W–N": 1.77, "Ba–N": 2.72}, "neighbours": {"Ba": "7 N at 2.72 to 3.26 Å [1 more N at 3.74 Å]", "W": "4 N at 1.77 to 1.94 Å and 1 W at 3.46 Å [WN₄ tetrahedron, angles 103 to 116°]", "N1": "2 W at 1.94 Å (126° apart) and 2 Ba at 2.92 Å", "N2": "2 W at 1.91 Å (144° apart) and 2 Ba at 2.80 Å", "N3": "1 N at 1.33 Å, 1 W at 1.87 Å (N–N–W 142°) and 2 Ba at 2.85 and 3.12 Å", "N4": "1 W at 1.77 Å and 3 Ba (1 at 2.72, 1 at 2.76 and 1 at 3.26 Å)"}, "shortest_distances_of_other_pairs_Å": {"Ba–W": 3.67, "Ba–Ba": 3.81}, "lowest_mixture_of_other_formulas": [{"formula": "Ba2W2N5", "space_group": "C2/m", "share_of_atoms": 0.9, "formation_energy_eV_per_atom": -0.921, "structure_is_from": "Alexandria"}, {"formula": "N2", "space_group": "Pa-3", "share_of_atoms": 0.1, "formation_energy_eV_per_atom": -0.016, "structure_is_from": "the Materials Project"}], "energy_above_that_mixture_meV_per_atom": 77}, "structure": {"cell": {"a": 7.617, "b": 11.19, "c": 5.5, "beta": 128.35}, "sites": [["Ba", "4c", 0.2386, 0, 0.4746], ["W", "4c", 0.1869, 0.2651, 0.9206], ["N", "2a", 0, 0.1857, 0], ["N", "2b", 0, 0.3172, 0.5], ["N", "4c", 0.0985, 0.6628, 0.0277], ["N", "4c", 0.1825, 0.8993, 0.8726]], "relaxed_in": "r²SCAN", "before_relaxation": {"source": "a calculated one from the Alexandria database", "space_group": "C2", "cell": {"a": 7.702, "b": 11.279, "c": 5.553, "beta": 128.05}, "sites": [["Ba", "4c", 0.2352, 0, 0.4708], ["W", "4c", 0.1852, 0.2667, 0.918], ["N", "2a", 0, 0.1864, 0], ["N", "2b", 0, 0.321, 0.5], ["N", "4c", 0.0985, 0.6663, 0.0318], ["N", "4c", 0.1826, 0.9004, 0.8715]]}}, "notes_on_the_results": {"notes": ["Through its 7 N, Ba shares a face with 1 Ba, edges with 2 Ba and 1 W, and corners with 3 Ba and 7 W. Through its 4 N, W shares an edge with 1 Ba, and corners with 7 Ba and 2 W (W–N–W 126 to 144°).", "Another structure of this formula, one from the Materials Project in space group P2_1/c, lies 40 meV per atom below the crystal. That structure has a formation energy of −0.793 eV per atom and 16.8 Å³ per atom, and is listed with 20 atoms in its primitive cell. On its own mesh of k-points, that structure's gap is 1.8 eV in r²SCAN.", "No moments survive from a start with parallel spins.", "The band gap is indirect, from the zone-boundary point k = (1, 0, −0.5) to Γ. The least direct gap lies at Γ. Here k is in the reciprocal axes of the conventional cell.", "At its size, the gap in r²SCAN is typically 20 to 40% too narrow, by our tests, and can be under half the real one."]}, "run_times": {"relaxation_and_ground_state": ["The learned potential PET-MAD, first guess at the structure, which DFT may not use (10 atoms): 15 s on 4 vCPUs (Intel Xeon).", "Our DFT code, r²SCAN single point, 3 runs (10 atoms): from 4 s (36 k-points) to 21 s (224 k-points) on 4 vCPUs, summing to 43 s.", "Our DFT code, r²SCAN relaxation (10 atoms, 48 k-points, 6 steps): 21 s on 4 vCPUs (Intel Xeon).", "Our DFT code, r²SCAN single point with band energies, 2 runs (10 atoms, 48 k-points): 12 s (bands at 29 k-points) and 16 s (bands at 113 k-points) on 4 vCPUs.", "Our DFT code, r²SCAN+SOC single point with band energies (10 atoms, 36 k-points, bands at 10 k-points): 9 s on 16 vCPUs (Intel Xeon).", "Together these used 9.5 vCPU-minutes."]}}